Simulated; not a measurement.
{"formula": "Sr3Ag2Al9", "space_group": "Immm", "property": "optical response and colour of a metal", "method": {"name": "r²SCAN", "program": "dft", "known_error": "In our tests on 21 metals, its reflectance near 633 nm missed the measured one by 4 percentage points in the median, but by 19 to 28 in copper, TiN and AuAl₂, and in an earlier test by 38 in VN."}, "notes": ["The spectrum is that of independent particles, without local fields or spin–orbit coupling. The free electrons' damping isn't calculated, but taken as 0.1 eV. The transitions between bands are smeared by 0.1 eV, and their lifetimes, which would smooth peaks and dips, are left out.", "A reflectance is a flat surface's at normal incidence, and the colour is that of its mirror reflection in daylight. They and ε are means over polarisations. The film is free-standing and has that mean ε, and the sunlight is AM1.5G. The sphere is far smaller than the wavelength, and a value for a range is a mean over photon energy. The dip is the lowest clear local minimum from 390 to 750 nm, and its place is only rough.", "The lowest plasmon is taken as the first energy at which ε₁ rises through zero with an ε₂ under 2, or under 5 if that zero is sharp. The strongest peak of energy loss can lie far higher. Over 8 eV ε₁ often grazes zero, so the plasmon can be many eV wide, and another zero could have counted. Its energy hasn't been tested against measurement."], "structure": {"cell": {"a": 4.541, "b": 10.059, "c": 13.256}, "sites": [["Sr", "2a", 0, 0, 0], ["Sr", "4i", 0, 0, 0.3012], ["Ag", "4h", 0, 0.1961, 0.5], ["Al", "2d", 0.5, 0, 0.5], ["Al", "8l", 0, 0.2797, 0.1387], ["Al", "8l", 0, 0.3628, 0.3406]], "relaxed_in": "r²SCAN", "starting_structure": "a calculated one from the Alexandria database"}, "values": {"unscreened_plasma_energy_of_free_electrons_eV": 3.17, "least_unscreened_plasma_energy_over_polarisations_eV": 2.65, "polarisation_of_plasmon_and_onset": "along a", "lowest_plasmon_eV": 12.89, "interband_onset_eV": null, "reflectance_percent": {"450 nm": 61, "550 nm": 61, "633 nm": 61, "650 nm": 61}, "permittivity_at_633_nm": {"ε1": -3.8, "ε2": 27}, "dip_in_reflectance": {"wavelength_nm": 520, "reflectance_percent": 60}, "interband_ε2": {"0.5 eV": 46, "0.75 eV": 40, "1 eV": 35, "1.25 eV": 42, "1.5 eV": 40, "2 eV": 26, "3 eV": 16, "5 eV": 3.9}, "plasmonic_quality_−ε1/ε2_at_633_nm": 0.14, "colour_CIELAB": {"L*": 82, "a*": 1, "b*": -1, "C*": 1}, "sunlight_absorbed_by_an_opaque_piece_percent": 38, "daylight_through_a_10_nm_film_percent": 18, "width_of_hyperbolic_range_eV": 0.0, "absorption_of_a_small_sphere_in_water_um2_per_um3": {"400 to 700 nm": 12, "700 to 1350 nm": 3.8}, "mean_interband_ε2_from_800_to_2500_nm": 40}, "ground_state": {"method": "r²SCAN", "program": "dft", "energy_above_hull_meV_per_atom": 55, "magnetic_order": "none"}, "notes_on_the_results": {"notes": ["The free electrons' plasma energy is 3.17 eV (3.9 along a, 2.7 along b and 2.8 along c). The plasmon is given for light polarised along a, where the crystal conducts best. That polarisation's ε₁ first rises through zero at 0.98 eV, but with an ε₂ of 27 that is too damped to count as a plasmon. The lowest zero that is sharp, or has little loss, is the plasmon at 12.89 eV.", "Up to 8 eV, the mean ε₂ of the transitions between bands has a local peak of 44 at 1.4 eV. For light polarised along a, the ε₂ of the transitions between bands is already over 1 at 0.3 eV, the lowest energy that is looked at, so no onset is given. A clear window, in which it stays under 1 just above the plasmon, is looked for only where the plasmon lies under 5 eV.", "At 633 nm, by axis, ε is 3.8 + 24i along a, −8.2 + 22i along b and −7.1 + 34i along c. Depending on the polarisation, it reflects 55% along a, 63% along b and 66% along c, a contrast of 11 points.", "The absorption of a small sphere of it in water has no strong, clear peak between 0.5 and 5 eV, but rises to 124 μm² per μm³ by 5 eV. The sphere's plasmon needs ε₁ near −3.5 and a small ε₂.", "From 1.38 eV to 2.26 eV, ε₁ is negative for one polarisation and positive for another, and that is the widest of several such stretches. But to count as hyperbolic it has to be larger in size than ε₂ in both, and no such range is 0.05 eV wide. Within that stretch it comes nearest at 1.45 eV, where ε is −0.25 + 30i along a, −11 + 55i along b and 7.8 + 43i along c."]}, "run_times": {"this_property": ["r²SCAN single point with independent-particle optics (14 atoms, 288 k-points, 144-point k-mesh for the optics, 150 bands, k·p interpolation between the k-points): 42 s on 16 vCPUs (AMD EPYC)."]}}